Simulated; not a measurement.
{"formula": "BaH2", "space_group": "P6_3/mmc", "property": "lattice thermal conductivity", "of": {"temperature_K": 300}, "method": {"name": "harmonic phonons by finite displacements in r²SCAN", "program": "Our DFT code for the forces and phonopy 4.13 for the interpolation, with our own scripts for the force constants and sums", "known_error": "In our tests of r²SCAN, 11 of 136 crystals with a measured structure had an imaginary mode, and in 7 crystals whose lowest mode was at 20i to 73i cm⁻¹, VASP's lay within 9 cm⁻¹ of it."}, "notes": ["The remaining notes are on the crystal's structure and ground state.", "The gap in r²SCAN is typically 20 to 30% too narrow, by our tests."], "caution": "Some of these results are doubtful; see the notes after them.", "values": {"conductivity_W_per_m_K": null}, "structure": {"cell": {"a": 4.439, "c": 5.995}, "sites": [["Ba", "2c", "1/3", "2/3", 0.25], ["H", "2a", 0, 0, 0], ["H", "2d", "1/3", "2/3", 0.75]], "relaxed_in": "r²SCAN", "starting_structure": "a calculated one from the Materials Cloud three-dimensional crystals database, as copied in the data set Massive Atomic Diversity"}, "ground_state": {"method": "r²SCAN", "program": "our DFT code", "energy_above_hull_meV_per_atom": 20, "magnetic_order": "none"}, "notes_on_the_results": {"notes": ["No conductivity was calculated, since the Boltzmann equation needs every phonon to be real.", "There are imaginary modes at 2 of the 12 wavevectors that were calculated. The lowest calculated mode is 128i cm⁻¹ at M. It has 84% of its kinetic energy on H and 16% on Ba. H moves furthest. So the crystal would distort at 0 K, unless zero-point motion prevents it. Heat can make such a structure stable, which harmonic phonons can't show.", "The remaining notes are on the crystal's structure and ground state.", "The crystal lies 20 meV per atom above another structure of this formula, a measured one (COD 8103886) in space group Pnma."]}, "run_times": {"this_property": ["Our DFT code, r²SCAN single point, 7 runs (6 atoms, 384 k-points): 5 to 19 s each on 4 vCPUs (AMD EPYC), summing to 93 s.", "Our DFT code, r²SCAN single point, 38 runs: from 7 s (12 atoms, 192 k-points) to 35 s (24 atoms, 96 k-points) on 16 vCPUs, summing to 8.6 min.", "Our DFT code, r²SCAN DFPT permittivity and Born charges with their ground state (6 atoms, 100 k-points, further k-points of its own for the field's response): 13 s on 4 vCPUs (AMD EPYC).", "phonopy, phonon spectrum and thermal properties from given force constants (6 atoms): 2 s on 4 vCPUs (Intel Xeon).", "phonopy, phonon density of states from given force constants (6 atoms): 2 s on 4 vCPUs (Intel Xeon).", "Together these used 2.4 vCPU-hours."]}}